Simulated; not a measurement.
{"material": "Pd(111) on CaMoO₄(001) (scheelite structure)", "family": "metal films on oxides and halides", "design": {"metal": "Pd(111)", "substrate": "CaMoO4(001)"}, "interface": "Pd(111) on CaMoO₄(001) (scheelite structure)", "metal_structure": "fcc", "model": "A clean film on a clean face, at 0 K. It is strained to a common cell with at least six of its atoms to a layer, and never to a smaller one or a multiple of that, even where the two lattices match, so it usually meets the face at many different sites. The work of adhesion is the work to part them, or twice the metal's surface energy if that is less. The contact angle follows from it by the Young–Dupré equation.", "method": "r²SCAN+rVV10 with PAW at 450 eV, in the DFT code. The learned potential PET-MAD searched for the face's reconstruction and the film's placing, and DFT relaxed the lowest that it found, with the ceramic's lower half held and the film's outer layers rigid. There is no dipole correction. Each material's crystal and surface energy, and an insulator's band edges, were calculated once beforehand, and aren't among this design's timed runs.", "check_against_measurements": {"summary": "The work of adhesion was compared with published wetting, mostly read at second hand (Harding 1970, Ogino 1973, Li 1992, Gladkikh 2015, and others). Nearly all is of liquid drops, whose works were divided by 0.78, the median ratio of the liquids' measured tensions to the calculated surface energies. On 46 pairs, changes were 0.73 J/m² off, against 0.84 for predicting none, but changes of substrate alone were no better than predicting none, and Fe, Co and Ni on silica came out about 1 J/m² too low. So the least change is supported only for a change of metal. A single contact angle, fitted to all pairs, does better, at 0.60. Pairs that reacted in the laboratory were left out, though some are allowed here, such as Ti on MgO. The angle was not scored, and the height and the barrier are unchecked. Three pairs that were found later, on Y₂O₃ and BaTiO₃, were missed by 0.4 to 0.6 J/m², and leave those figures nearly as they are. Only 16 of the listed crystals were compared, so the rest are unchecked, as are films of Sb, Bi and compounds.", "properties": {"work of adhesion": {"bar": "missed, with an error in a change of 0.73 J/m² where at most 0.45 was allowed, and 73% of signs right where 80% were needed", "least_change_taken_as_resolved": "0.8 J/m²"}}, "failed": {"a work of adhesion's change between two substrates": "an error in a change of 0.68 J/m², against a bar of 0.45 and 0.60 for predicting no change"}}, "known_limit": "The work to part is the strained film's, while the metal's surface energy is the unstrained one. The contact angle, the cap on the work of adhesion and any interface energy therefore mix the two, and may be biased where the strain changes the film's area by over 5%, as it does in this cell. The size of that bias wasn't calculated.", "warnings": ["There is no Hubbard U, and no spin unless the metal is a magnet, so electrons that pass to the oxide's cations are poorly described."], "work_of_adhesion_J_per_m2": 0.83, "work_to_part_J_per_m2": 0.83, "work_to_part_before_sides_relax_J_per_m2": 1.12, "work_to_part_by_PET_MAD_J_per_m2": 0.57, "given_back_as_sides_relax_J_per_m2": {"film": 0.03, "ceramic": 0.26}, "contact_angle_degrees": 124, "metal_surface_energy_J_per_m2": 1.89, "ceramic_surface_energy_mean_of_both_faces_J_per_m2": 0.72, "first_layer_above_highest_ceramic_atom_angstrom": 1.83, "first_layer_to_nearest_ceramic_atom": {"Pd–O": {"least_angstrom": 2.09, "mean_angstrom": 2.49, "film_atoms": 15, "film_atoms_near_the_least": 9, "near_means_within_angstrom": 0.35}, "Pd–Ca": {"least_angstrom": 3.0, "mean_angstrom": 3.59, "film_atoms": 15, "film_atoms_near_the_least": 5, "near_means_within_angstrom": 0.35}, "Pd–Mo": {"least_angstrom": 2.7, "mean_angstrom": 3.49, "film_atoms": 15, "film_atoms_near_the_least": 2, "near_means_within_angstrom": 0.35}}, "in_the_top_angstrom_of_a_cell_of_the_bare_face": "2 O and 1 Mo", "area_angstrom2": 108.2, "film_principal_strains": [0.0694, 0.029], "angle_as_laid_between_film_shortest_in_plane_bond_and_face_shortest_repeat_degrees": 14.0, "k_mesh": [3, 3, 1], "electron_barrier_with_HSE06_edges_eV": 1.14, "ceramic_HSE06_gap_on_its_mesh_eV": 4.86, "barrier_range_over_the_middle_atoms_eV": 0.25, "barrier_definition": "The bulk's HSE06 conduction edge, lined up on the electrostatic potential at the slab's middle atoms, less the slab's r²SCAN+rVV10 Fermi level. The range is the span of those atoms' line-ups. That span is between single sites of a thin, relaxed slab, and isn't the mean's error. In 173 test designs the innermost atoms alone moved the mean by at most about 0.25 eV.", "bulk_HSE06_and_r2SCAN_edges_seconds_on_16_CPUs": 61, "crystals": ["CaMoO₄ is indexed in I41/a, with a = 5.202 Å, c = 11.306 Å, as DFT relaxed it. It started from the Crystallography Open Database's entry 1570754, which PET-MAD relaxed first."], "structure_relaxed_by_PET_MAD": {"cell_angstrom": [[10.404, 0.0, 0.0], [0.0, 10.404, 0.0], [0.0, 0.0, 30.022]], "elements": ["O", "O", "O", "O", "O", "O", "O", "O", "Ca", "Ca", "Ca", "Ca", "Mo", "Mo", "Mo", "Mo", "O", "O", "O", "O", "O", "O", "O", "O", "O", "O", "O", "O", "O", "O", "O", "O", "Ca", "Ca", "Ca", "Ca", "Mo", "Mo", "Mo", "Mo", "O", "O", "O", "O", "O", "O", "O", "O", "O", "O", "O", "O", "O", "O", "O", "O", "Ca", "Ca", "Ca", "Ca", "Mo", "Mo", "Mo", "Mo", "O", "O", "O", "O", "O", "O", "O", "O", "O", "O", "O", "O", "O", "O", "O", "O", "Ca", "Ca", "Ca", "Ca", "Mo", "Mo", "Mo", "Mo", "O", "O", "O", "O", "O", "O", "O", "O", "Pd", "Pd", "Pd", "Pd", "Pd", "Pd", "Pd", "Pd", "Pd", "Pd", "Pd", "Pd", "Pd", "Pd", "Pd", "Pd", "Pd", "Pd", "Pd", "Pd", "Pd", "Pd", "Pd", "Pd", "Pd", "Pd", "Pd", "Pd", "Pd", "Pd", "Pd", "Pd", "Pd", "Pd", "Pd", "Pd", "Pd", "Pd", "Pd", "Pd", "Pd", "Pd", "Pd", "Pd", "Pd", "Pd", "Pd", "Pd", "Pd", "Pd", "Pd", "Pd", "Pd", "Pd", "Pd", "Pd", "Pd", "Pd", "Pd", "Pd"], "positions_angstrom": [[0.867, 3.76, 5.501], [0.867, 8.962, 5.501], [6.069, 3.76, 5.501], [6.069, 8.962, 5.501], [4.338, 1.443, 5.5], [4.338, 6.645, 5.5], [9.54, 1.443, 5.5], [9.54, 6.645, 5.5], [2.602, -0.0, 6.517], [2.602, 5.202, 6.517], [7.804, -0.0, 6.517], [7.804, 5.202, 6.517], [0.002, 2.601, 6.484], [0.002, 7.803, 6.484], [5.204, 2.601, 6.484], [5.204, 7.803, 6.484], [3.912, 3.489, 7.385], [3.912, 8.691, 7.385], [9.114, 3.489, 7.385], [9.114, 8.691, 7.385], [1.293, 1.712, 7.385], [1.293, 6.914, 7.385], [6.495, 1.712, 7.385], [6.495, 6.914, 7.385], [1.252, 4.361, 8.304], [1.252, 9.563, 8.304], [6.454, 4.361, 8.304], [6.454, 9.563, 8.304], [3.952, 0.84, 8.304], [3.952, 6.042, 8.304], [9.154, 0.84, 8.304], [9.154, 6.042, 8.304], [2.602, 2.601, 9.239], [2.602, 7.803, 9.239], [7.804, 2.601, 9.239], [7.804, 7.803, 9.239], [0.001, 10.404, 9.254], [0.001, 5.202, 9.254], [5.203, 10.404, 9.254], [5.203, 5.202, 9.254], [4.408, 3.94, 10.218], [4.408, 9.142, 10.218], [9.61, 3.94, 10.218], [9.61, 9.142, 10.218], [0.794, 1.262, 10.218], [0.794, 6.464, 10.218], [5.996, 1.262, 10.218], [5.996, 6.464, 10.218], [3.404, 1.246, 11.17], [3.393, 6.454, 11.174], [8.612, 1.263, 11.178], [8.604, 6.463, 11.212], [1.8, 3.942, 11.212], [1.796, 9.134, 11.181], [7.006, 3.958, 11.162], [7.002, 9.16, 11.165], [0.007, 2.601, 12.102], [-0.005, 7.796, 12.104], [5.194, 2.599, 12.072], [5.205, 7.804, 12.076], [2.599, 10.397, 12.125], [2.604, 5.208, 12.15], [7.81, 10.406, 12.126], [7.795, 5.198, 12.147], [3.839, 4.352, 13.107], [3.831, 9.556, 13.109], [9.048, 4.366, 13.122], [9.064, 9.57, 13.085], [1.35, 0.83, 13.084], [1.345, 6.021, 13.133], [6.584, 0.861, 13.103], [6.556, 6.052, 13.105], [1.322, 3.402, 14.187], [1.292, 8.632, 14.066], [6.491, 3.482, 13.94], [6.517, 8.691, 13.985], [3.906, 1.744, 14.025], [3.896, 6.912, 13.962], [9.134, 1.786, 14.058], [9.069, 6.966, 14.159], [-0.006, 10.402, 14.89], [0.002, 5.2, 14.959], [5.219, 10.413, 14.897], [5.192, 5.19, 14.884], [2.632, 2.516, 15.009], [2.627, 7.771, 14.888], [7.794, 2.663, 14.859], [7.759, 7.867, 14.97], [1.859, 1.167, 15.895], [1.872, 6.558, 15.952], [6.931, 1.481, 15.874], [6.789, 6.728, 15.947], [3.543, 3.694, 16.0], [3.538, 8.934, 15.881], [8.52, 3.925, 15.885], [8.566, 9.147, 15.911], [14.134, 8.713, 18.001], [11.331, 7.982, 17.975], [19.033, 7.2, 18.032], [16.245, 6.554, 17.944], [14.791, 11.433, 18.026], [11.988, 10.796, 17.94], [9.21, 9.977, 17.935], [16.854, 9.325, 18.024], [15.52, 14.166, 17.964], [12.697, 13.565, 18.015], [9.941, 12.806, 17.983], [17.54, 12.044, 18.0], [13.421, 5.931, 17.965], [10.651, 15.581, 18.056], [18.326, 14.857, 17.958], [15.679, 8.144, 20.142], [12.925, 7.487, 20.15], [10.168, 6.793, 20.175], [17.792, 6.029, 20.14], [16.379, 10.924, 20.174], [13.591, 10.254, 20.157], [10.844, 9.582, 20.093], [18.465, 8.827, 20.168], [17.078, 13.698, 20.124], [14.312, 13.032, 20.169], [11.536, 12.355, 20.146], [19.162, 11.598, 20.125], [15.009, 15.816, 20.09], [12.255, 15.119, 20.175], [9.458, 14.386, 20.17], [17.288, 7.671, 22.275], [14.513, 6.977, 22.275], [11.739, 6.283, 22.275], [8.964, 5.59, 22.275], [17.981, 10.445, 22.275], [15.207, 9.751, 22.275], [12.432, 9.058, 22.275], [9.658, 8.364, 22.275], [18.675, 13.219, 22.275], [15.9, 12.526, 22.275], [13.126, 11.832, 22.275], [10.352, 11.139, 22.275], [16.594, 15.3, 22.275], [13.82, 14.607, 22.275], [11.045, 13.913, 22.275], [14.051, 8.595, 24.522], [11.276, 7.902, 24.522], [18.906, 7.208, 24.522], [16.131, 6.515, 24.522], [14.744, 11.37, 24.522], [11.97, 10.676, 24.522], [9.196, 9.983, 24.522], [16.825, 9.289, 24.522], [15.438, 14.144, 24.522], [12.664, 13.451, 24.522], [9.889, 12.757, 24.522], [17.519, 12.063, 24.522], [13.357, 5.821, 24.522], [10.583, 15.531, 24.522], [18.212, 14.838, 24.522]]}, "structure_relaxed_by_DFT": {"cell_angstrom": [[10.404, 0.0, 0.0], [0.0, 10.404, 0.0], [0.0, 0.0, 30.022]], "elements": ["O", "O", "O", "O", "O", "O", "O", "O", "Ca", "Ca", "Ca", "Ca", "Mo", "Mo", "Mo", "Mo", "O", "O", "O", "O", "O", "O", "O", "O", "O", "O", "O", "O", "O", "O", "O", "O", "Ca", "Ca", "Ca", "Ca", "Mo", "Mo", "Mo", "Mo", "O", "O", "O", "O", "O", "O", "O", "O", "O", "O", "O", "O", "O", "O", "O", "O", "Ca", "Ca", "Ca", "Ca", "Mo", "Mo", "Mo", "Mo", "O", "O", "O", "O", "O", "O", "O", "O", "O", "O", "O", "O", "O", "O", "O", "O", "Ca", "Ca", "Ca", "Ca", "Mo", "Mo", "Mo", "Mo", "O", "O", "O", "O", "O", "O", "O", "O", "Pd", "Pd", "Pd", "Pd", "Pd", "Pd", "Pd", "Pd", "Pd", "Pd", "Pd", "Pd", "Pd", "Pd", "Pd", "Pd", "Pd", "Pd", "Pd", "Pd", "Pd", "Pd", "Pd", "Pd", "Pd", "Pd", "Pd", "Pd", "Pd", "Pd", "Pd", "Pd", "Pd", "Pd", "Pd", "Pd", "Pd", "Pd", "Pd", "Pd", "Pd", "Pd", "Pd", "Pd", "Pd", "Pd", "Pd", "Pd", "Pd", "Pd", "Pd", "Pd", "Pd", "Pd", "Pd", "Pd", "Pd", "Pd", "Pd", "Pd"], "positions_angstrom": [[0.867, 3.76, 5.501], [0.867, 8.962, 5.501], [6.069, 3.76, 5.501], [6.069, 8.962, 5.501], [4.338, 1.443, 5.5], [4.338, 6.645, 5.5], [9.54, 1.443, 5.5], [9.54, 6.645, 5.5], [2.602, -0.0, 6.517], [2.602, 5.202, 6.517], [7.804, -0.0, 6.517], [7.804, 5.202, 6.517], [0.002, 2.601, 6.484], [0.002, 7.803, 6.484], [5.204, 2.601, 6.484], [5.204, 7.803, 6.484], [3.912, 3.489, 7.385], [3.912, 8.691, 7.385], [9.114, 3.489, 7.385], [9.114, 8.691, 7.385], [1.293, 1.712, 7.385], [1.293, 6.914, 7.385], [6.495, 1.712, 7.385], [6.495, 6.914, 7.385], [1.252, 4.361, 8.304], [1.252, 9.563, 8.304], [6.454, 4.361, 8.304], [6.454, 9.563, 8.304], [3.952, 0.84, 8.304], [3.952, 6.042, 8.304], [9.154, 0.84, 8.304], [9.154, 6.042, 8.304], [2.602, 2.601, 9.239], [2.602, 7.803, 9.239], [7.804, 2.601, 9.239], [7.804, 7.803, 9.239], [0.001, 10.404, 9.254], [0.001, 5.202, 9.254], [5.203, 10.404, 9.254], [5.203, 5.202, 9.254], [4.408, 3.94, 10.218], [4.408, 9.142, 10.218], [9.61, 3.94, 10.218], [9.61, 9.142, 10.218], [0.794, 1.262, 10.218], [0.794, 6.464, 10.218], [5.996, 1.262, 10.218], [5.996, 6.464, 10.218], [3.414, 1.257, 11.109], [3.399, 6.471, 11.117], [8.616, 1.278, 11.098], [8.605, 6.462, 11.154], [1.798, 3.953, 11.15], [1.796, 9.127, 11.112], [7.001, 3.946, 11.09], [7.0, 9.151, 11.128], [0.029, 2.625, 12.1], [-0.022, 7.788, 12.111], [5.177, 2.589, 12.089], [5.233, 7.826, 12.11], [2.604, 10.395, 12.055], [2.606, 5.222, 12.093], [7.826, 10.418, 12.06], [7.78, 5.193, 12.083], [3.843, 4.366, 13.023], [3.858, 9.606, 13.045], [9.051, 4.401, 13.064], [9.095, 9.6, 12.981], [1.364, 0.84, 12.988], [1.336, 6.005, 13.08], [6.594, 0.841, 13.047], [6.534, 6.044, 13.004], [1.343, 3.399, 14.216], [1.31, 8.644, 13.938], [6.516, 3.503, 13.824], [6.547, 8.67, 14.112], [3.943, 1.815, 14.123], [3.87, 6.914, 13.882], [9.149, 1.798, 13.933], [9.065, 7.009, 14.211], [0.017, 10.426, 14.776], [0.004, 5.219, 14.935], [5.236, 10.43, 14.897], [5.184, 5.182, 14.802], [2.633, 2.55, 15.108], [2.615, 7.788, 14.813], [7.813, 2.675, 14.745], [7.792, 7.862, 15.127], [1.816, 1.064, 15.764], [1.799, 6.599, 15.87], [6.938, 1.476, 15.721], [6.699, 6.565, 15.828], [3.608, 3.861, 15.962], [3.535, 8.993, 15.736], [8.557, 3.94, 15.755], [8.682, 9.313, 15.795], [14.15, 8.662, 17.815], [11.314, 7.98, 17.781], [18.996, 7.225, 17.743], [16.267, 6.524, 17.743], [14.803, 11.384, 17.869], [11.986, 10.776, 17.732], [9.202, 9.946, 17.732], [16.855, 9.274, 17.821], [15.561, 14.125, 17.768], [12.709, 13.488, 17.739], [9.955, 12.762, 17.827], [17.551, 12.018, 17.807], [13.444, 5.912, 17.778], [10.647, 15.536, 17.927], [18.347, 14.854, 17.77], [15.664, 8.086, 19.944], [12.898, 7.431, 19.948], [10.128, 6.774, 19.957], [17.796, 6.002, 19.935], [16.387, 10.879, 19.974], [13.56, 10.198, 19.959], [10.828, 9.558, 19.888], [18.469, 8.791, 19.963], [17.078, 13.662, 19.92], [14.305, 13.008, 19.958], [11.556, 12.317, 19.942], [19.156, 11.544, 19.93], [15.012, 15.778, 19.888], [12.277, 15.052, 19.962], [9.431, 14.334, 19.982], [17.27, 7.621, 22.054], [14.496, 6.927, 22.054], [11.722, 6.234, 22.054], [8.947, 5.54, 22.054], [17.964, 10.395, 22.054], [15.19, 9.702, 22.054], [12.415, 9.008, 22.054], [9.641, 8.314, 22.054], [18.658, 13.17, 22.054], [15.883, 12.476, 22.054], [13.109, 11.782, 22.054], [10.334, 11.089, 22.054], [16.577, 15.25, 22.054], [13.802, 14.557, 22.054], [11.028, 13.863, 22.054], [14.033, 8.546, 24.301], [11.259, 7.852, 24.301], [18.889, 7.158, 24.301], [16.114, 6.465, 24.301], [14.727, 11.32, 24.301], [11.953, 10.626, 24.301], [9.178, 9.933, 24.301], [16.808, 9.239, 24.301], [15.421, 14.094, 24.301], [12.646, 13.401, 24.301], [9.872, 12.707, 24.301], [17.501, 12.014, 24.301], [13.34, 5.771, 24.301], [10.565, 15.482, 24.301], [18.195, 14.788, 24.301]]}, "run_times": ["search of a film's placings with PET-MAD (156 atoms): 173 s on 16 vCPUs (AMD EPYC).", "r²SCAN+rVV10 relaxation of a slab, 5 runs (60 to 156 atoms): 39 to 1,540 s each on 16 vCPUs (AMD EPYC, Intel Xeon).", "r²SCAN+rVV10 levels of a slab (156 atoms): 229 s on 16 vCPUs (AMD EPYC)."]}